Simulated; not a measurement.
{"formula": "Cs3OsCl7", "space_group": "P4/mbm", "property": "altermagnetism and spin splitting", "method": {"name": "r²SCAN+rVV10", "program": "dft", "known_error": "Its classing of a given order agreed with a second analysis for all 137 antiferromagnets in our tests, so it is as sure as the calculated order and structure."}, "notes": ["The values leave out spin–orbit coupling.", "The remaining notes are on the crystal's structure and ground state.", "Without a U, the gap in r²SCAN+rVV10 of a compound with moments on an open d shell can be several times too narrow.", "The magnetic orders were compared without spin–orbit coupling, which is strong on Os, and can change which is lowest.", "r²SCAN+rVV10 can choose the wrong magnetic order, or give one to a crystal that really has none."], "caution": "The crystal's structure or ground state is in some doubt; see the notes after the results.", "structure": {"cell": {"a": 9.877, "c": 7.11}, "sites": [["Cs", "2a", 0, 0, 0], ["Cs", "4h", 0.1789, 0.6789, 0.5], ["Os", "2d", 0, 0.5, 0], ["Cl", "2b", 0, 0, 0.5], ["Cl", "4g", 0.1681, 0.6681, 0], ["Cl", "8k", 0.3822, 0.8822, 0.2321]], "relaxed_in": "r²SCAN+rVV10", "starting_structure": "a calculated one from the Alexandria database"}, "values": {"is_altermagnet": false, "largest_spin_moment_within_a_sphere_μB": 1.2, "best_other_order_less_best_altermagnet_meV_per_magnetic_atom": -4.8}, "ground_state": {"method": "r²SCAN+rVV10", "program": "dft", "energy_above_hull_meV_per_atom": 36, "magnetic_order": "antiferromagnetic"}, "notes_on_the_results": {"notes": ["In the calculated order, spins are parallel out to 6.98 Å, and opposed in all of the Os–Os pairs at 7.11 Å and in none at 9.88 Å. The real crystal's pattern can be another.", "It isn't an altermagnet, since a translation takes one spin's atoms to the other's, which makes the two spins' bands the same at every k-point. Of the orders that were searched, the best altermagnet lies 4.8 meV per Os higher. That compares the best order of each sort on the structure and k-points of the search's rougher runs, and so leaves out what each gains by relaxing.", "The remaining notes are on the crystal's structure and ground state.", "By the formula's charges, its Os has four 5d electrons, and in an octahedron spin–orbit coupling usually leaves such an ion with no moment (J = 0). So the real crystal may well have no moments on Os, and no order of them. In our tests K₂OsBr₆ and Ba₂YIrO₆ kept their moments even with the coupling, though both are really non-magnetic (Warzanowski et al., doi:10.1103/PhysRevB.108.125120, 2023; and Hammerath et al., arXiv:1707.06027, 2017)."]}}